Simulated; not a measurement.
{"formula": "Ra2LuPuO6", "space_group": "Fm-3m", "property": "orbital make-up of the electronic states", "method": {"name": "r²SCAN+U (U = 1 eV on Pu), with Löwdin's projections of the states", "program": "dft", "known_error": "We haven't tested it with a U on an f shell, and without a U another choice of orbitals often changes a share by 10 to 60% of itself, and typically moves a centre by 0.1 eV, or by 0.3 for an early metal's d and 0.7 for a metal's p."}, "notes": ["The DFT code projects the states on free atoms' orbitals, made orthogonal by Löwdin's method, and our own script averages over energy, so counts and shares are approximate.", "A shell's centre is the mean energy of the middle 80% of its filled states, over all its element's atoms, and its marks are the means around their 10% and 90% points. Its count includes its share of the bonds, so a formally empty shell has one too.", "What a shell has below the lowest energy that is counted, as in the 2s bands of N, O and F, is left out, so its count can be short.", "Energies are from the valence-band top, and states are counted down to −12 eV. A shell may have gaps between its marks, so its centre is a mean and needn't be a level. Weight in a distant band can pull a mark far out, and the centre too.", "The U lowers the filled states of the shell that it acts on and raises the empty ones, so these figures depend on its size.", "In reality the 5f states of Pu are much changed by spin–orbit coupling and by correlation, which are left out, so their figures are only a rough guide.", "The shares of the highest filled and the lowest empty state are means over any states that are degenerate with them. Those within 0.3 eV can differ, since a flatter band nearby can outweigh that state.", "The rest of the states lies in shells that aren't named, such as most elements' outer s, or in no orbital, as between the atoms. Most metals' empty p shells aren't projected on, so their neighbours' counts and shares take in part of that weight.", "The empty d shell of Ra is projected on for the shares, and not for the counts.", "The d shells of Ra, Lu and Pu are wide enough to take in part of the neighbours' states, so their weight in the filled states can be too high.", "r²SCAN puts Lu's filled 4f levels too high, so their centre is too shallow.", "These states are calculated without spin–orbit coupling, which would split Lu 4f.", "The remaining notes are on the crystal's structure and ground state.", "Nearly all the compounds of Ra from which the hull is built are copies of like elements' compounds, so a missing competing phase is likelier than usual.", "r²SCAN+U can choose the wrong magnetic order, or give one to a crystal that really has none."], "caution": "The crystal's structure or ground state is in some doubt; see the notes after the results.", "values": {"filled_shells": {"Lu 5d": {"electrons_per_atom": 1.3, "centre_eV": -2.67, "lower_mark_eV": -6.1, "upper_mark_eV": -1.4}, "Lu 4f": {"electrons_per_atom": 14.0, "centre_eV": -1.88, "lower_mark_eV": -2.4, "upper_mark_eV": -1.2}, "Pu 6d": {"electrons_per_atom": 1.7, "centre_eV": -3.13, "lower_mark_eV": -7.3, "upper_mark_eV": -2.1}, "Pu 5f": {"electrons_per_atom": 4.6, "centre_eV": -1.58, "lower_mark_eV": -2.8, "upper_mark_eV": -0.2}, "O 2p": {"electrons_per_atom": 4.9, "centre_eV": -2.01, "lower_mark_eV": -3.4, "upper_mark_eV": -0.6}}, "shares_within_0.3_eV_of_the_valence_band_top_percent": {"O 2p": 46, "Pu 5f": 45, "Ra 6d": 3, "Lu 4f": 2, "Lu 5d": 1, "the rest": 3}, "shares_within_0.3_eV_of_the_conduction_band_bottom_percent": {"Pu 5f": 99, "the rest": 1}, "shares_of_the_highest_filled_state_percent": {"O 2p": 55, "Pu 5f": 42, "Lu 4f": 1, "the rest": 3}, "shares_of_the_lowest_empty_state_percent": {"Pu 5f": 99, "the rest": 1}}, "structure": {"cell": {"a": 8.704}, "sites": [["Ra", "8c", 0.25, 0.25, 0.25], ["Lu", "4a", 0, 0, 0], ["Pu", "4b", 0.5, 0.5, 0.5], ["O", "24e", 0.2537, 0, 0]], "relaxed_in": "r²SCAN+U (U = 1 eV on Pu)", "starting_structure": "a guess, made by putting other elements into another crystal's structure, with its cell estimated from like compounds, by learned potentials and a fit to DFT's volumes"}, "ground_state": {"method": "r²SCAN+U", "program": "dft", "energy_above_hull_meV_per_atom": 0, "magnetic_order": "antiferromagnetic"}, "notes_on_the_results": {"notes": ["The remaining notes are on the crystal's structure and ground state.", "The ground state's moments on plutonium are the spins alone, without the orbital moments that spin–orbit coupling brings. The real moments on plutonium, and their order, may be quite different, or they may vanish.", "The electrons with a U may settle in several states, and this is the lowest that a search found in this cell."]}, "run_times": {"this_property": ["r²SCAN+U single point with density of states, 2 runs (20 atoms, 5×5×5 k-mesh, 11×11×11 k-mesh for the density of states, spin-polarised): 55 s to 2.2 min each on 16 vCPUs.", "Of these, the runs added for the analysis of the shells (methods run: r²SCAN+U) used 15 vCPU-minutes.", "Of these, the runs added for the analysis of the band edges (methods run: r²SCAN+U) used 35 vCPU-minutes.", "A calculation may also rest on runs that weren't added for it."]}}